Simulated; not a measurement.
{"title": "Be dissolved in Ni₃Si", "series": ["Be in silicides, between the sites", "Be in silicides, on a metal's site", "Be in silicides, on a non-metal's site", "Guests in Ni₃Si, between the sites", "Guests in Ni₃Si, on the Ni site", "Guests in Ni₃Si, on the Si site"], "method": "Plane-wave PAW DFT in our DFT code, in a neutral periodic cell of the ideal crystal, of fixed size, at 0 K, with no zero-point energy or spin–orbit coupling. The learned potential PET-MAD-S 1.6 proposed starting structures, and gives none of the values. r²SCAN relaxed them with quicker settings: a 2×2×2 k-mesh, a smearing of 0.2 eV, coarser grids, larger cores for a host's late metals, and plane waves that fade out around 390 eV. r²SCAN's energies are single points at those structures, on a 7×7×7 mesh (interpolated from a coarser one) with that cutoff at 510 eV and a search for lower electronic and magnetic states, and are extrapolated from a smearing of 0.1 eV to none. PBEsol, RPBE and optB86b-vdW gave single points on the coarse mesh, with spin only where r²SCAN has moments and with those structures stretched to each one's own lattice, and take r²SCAN's correction for the mesh.", "definitions": "A solution energy is that of putting one guest atom in the crystal, and is positive where that costs energy. The guest comes from hexagonal close-packed Be. A removed host atom goes to a reservoir at either of two limits. Each is where the host meets that pure element (face-centred cubic Ni; diamond-cubic Si) or, if that comes first, where the other element's vacancies cost nothing. Each method has its own limits, which are named as in r²SCAN. These are outer bounds, which ignore antisites, the host's other compounds and any that the guest would form. A relaxation volume is by how much the defect would swell a free crystal, from the cell's pressure. The strain energy is roughly what that swelling would take off the solution energy, and hasn't been taken off. A route's highest saddle includes the making of any vacancy, and so is its activation energy in equilibrium, along its easiest direction. Routes and sites that aren't listed aren't compared, and may be lower.", "known_errors": "These solution energies haven't been checked against measurements. Interstitials' barriers in compounds haven't been checked against measurements. In compounds, activation energies were on average 51% off the measured ones, and 9 of 10 were too high. That misses our mark for the values. In tests, a final mesh 1.6 times as dense moved 9 solution energies by 0.03 eV on average (0.9% of their size, and 0.06 eV at most). Cells of twice the size moved 15 solution energies by 0.05 eV on average (1.4% of their size, and 0.19 eV at most). VASP in our DFT code's place moved 9 solution energies by 0.01 eV on average (0.3% of their size, and 0.03 eV at most).", "doubts": ["Some of these results are doubtful; see the notes after them."], "host": {"name": "Ni₃Si", "structure": "Cu₃Au type", "space_group": "Pm-3m (221)", "r²SCAN lattice constants, Å": [3.464, 3.464, 3.464], "r²SCAN bulk modulus, GPa": 240, "supercell": "108 sites, at least 10.39 Å from their images", "formation energy, eV per atom": {"r²SCAN": -0.43, "PBEsol": -0.53, "RPBE": -0.43, "optB86b-vdW": -0.45}, "r²SCAN mean Bader charges, e": {"Ni": -0.16, "Si": 0.47}, "r²SCAN chemical potentials, in eV from the pure elements'": {"Ni-rich": {"Ni": 0.0, "Si": -1.74}, "Si-rich": {"Ni": -0.58, "Si": 0.0}}}, "sites": {"on the Ni site": {"solution energy, eV": {"against pure Ni": {"r²SCAN": -0.28, "PBEsol": -0.23, "RPBE": -0.25, "optB86b-vdW": -0.24}, "Ni-rich": {"r²SCAN": -0.28, "PBEsol": -0.23, "RPBE": -0.25, "optB86b-vdW": -0.24}, "Si-rich": {"r²SCAN": -0.86, "PBEsol": -0.94, "RPBE": -0.81, "optB86b-vdW": -0.84}}, "agreement": "r²SCAN, PBEsol, RPBE and optB86b-vdW put its value against pure Ni from -0.28 to -0.23 eV, a spread of 18% of r²SCAN's value.", "in r²SCAN": {"guest's nearest atoms' distances, Å": {"Ni": [2.37, 2.37, 2.37, 2.37, 2.37, 2.37, 2.37, 2.37], "Si": [2.52, 2.52, 2.52, 2.52]}, "guest's Bader charge, e": 1.55, "guest's Bader volume, Å³": 2.2, "guest's moment, μB": 0.0, "relaxation volume, Å³": -2.0, "those distances in the perfect crystal, Å": {"Si": [2.45, 2.45, 2.45, 2.45], "Ni": [2.45, 2.45, 2.45, 2.45, 2.45, 2.45, 2.45, 2.45]}, "guest's distance from the site, Å": 0.0, "largest move of a host atom, Å": 0.1, "strain energy of the fixed cell, eV": 0.0, "atoms around the guest (x y z from it, Å)": "Ni 0.00 1.71 -1.63; Ni 0.00 -1.71 -1.63; Ni -1.71 0.00 -1.63; Ni 1.71 0.00 1.63; Ni 0.00 -1.71 1.63; Ni 0.00 1.71 1.63; Ni 1.71 0.00 -1.63; Ni -1.71 0.00 1.63; Si -1.78 1.78 0.00; Si -1.78 -1.78 0.00; Si 1.78 -1.78 0.00; Si 1.78 1.78 0.00; Ni 0.00 0.00 -3.41; Ni 0.00 0.00 3.41"}}, "on the Si site": {"solution energy, eV": {"against pure Si": {"r²SCAN": 1.14, "PBEsol": 1.41, "RPBE": 1.08, "optB86b-vdW": 1.18}, "Ni-rich": {"r²SCAN": -0.6, "PBEsol": -0.71, "RPBE": -0.63, "optB86b-vdW": -0.63}, "Si-rich": {"r²SCAN": 1.14, "PBEsol": 1.41, "RPBE": 1.08, "optB86b-vdW": 1.18}}, "agreement": "r²SCAN, PBEsol, RPBE and optB86b-vdW put its value against pure Si from 1.08 to 1.41 eV, a spread of 29% of r²SCAN's value.", "in r²SCAN": {"guest's nearest atoms' distances, Å": {"Ni": [2.44, 2.44, 2.44, 2.44, 2.44, 2.44, 2.44, 2.44, 2.44, 2.44, 2.44, 2.44]}, "guest's Bader charge, e": 1.52, "guest's Bader volume, Å³": 2.5, "guest's moment, μB": -0.02, "relaxation volume, Å³": -2.1, "those distances in the perfect crystal, Å": {"Ni": [2.45, 2.45, 2.45, 2.45, 2.45, 2.45, 2.45, 2.45, 2.45, 2.45, 2.45, 2.45]}, "guest's distance from the site, Å": 0.0, "largest move of a host atom, Å": 0.03, "strain energy of the fixed cell, eV": 0.0, "atoms around the guest (x y z from it, Å)": "Ni 0.00 1.72 -1.72; Ni 1.72 1.72 0.00; Ni 1.72 0.00 -1.72; Ni -1.72 1.72 0.00; Ni 1.72 0.00 1.72; Ni -1.72 0.00 -1.72; Ni 0.00 1.72 1.73; Ni 0.00 -1.73 -1.72; Ni -1.72 0.00 1.72; Ni 1.72 -1.72 0.00; Ni 0.00 -1.72 1.72; Ni -1.72 -1.73 0.00; Si 0.00 3.44 0.00; Si 3.44 0.00 0.00; Si 0.00 0.00 -3.44; Si -3.44 0.00 0.00; Si 0.00 0.00 3.44; Si 0.00 -3.44 0.00"}}, "added, as an interstitial": {"solution energy, eV": {"r²SCAN": 2.36, "PBEsol": 2.3, "RPBE": 1.94, "optB86b-vdW": 2.05}, "agreement": "r²SCAN, PBEsol, RPBE and optB86b-vdW put it from 1.94 to 2.36 eV, a spread of 18% of r²SCAN's value.", "in r²SCAN": {"form": "The guest lies off the sites, 1.36 Å from the nearest.", "guest's nearest atoms' distances, Å": {"Ni": [1.91, 1.91, 2.13, 2.13, 2.35, 2.35], "Si": [2.13, 2.13]}, "guest's Bader charge, e": 1.48, "guest's Bader volume, Å³": 1.9, "guest's moment, μB": 0.0, "relaxation volume, Å³": 12.5, "atoms around the guest (x y z from it, Å)": "Ni -0.56 1.83 0.00; Ni 1.83 -0.57 0.00; Ni -2.09 -0.38 0.00; Ni -0.38 -2.09 0.00; Si -0.51 -0.51 2.00; Si -0.51 -0.51 -2.00; Ni 1.19 1.19 1.65; Ni 1.19 1.19 -1.65; Ni -2.18 1.31 1.75; Ni -2.18 1.32 -1.75; Ni 1.32 -2.19 1.75; Ni 1.32 -2.19 -1.75; Ni 1.40 3.08 0.00; Ni 3.08 1.40 0.00", "strain energy of the fixed cell, eV": 0.1}}}, "compared": {"Ni-rich": {"lowest of these sites": {"r²SCAN": "Si site", "PBEsol": "Si site", "RPBE": "Si site", "optB86b-vdW": "Si site"}, "each route's highest saddle over the guest on its lowest site, eV": {"as an interstitial": {"r²SCAN": 3.71, "PBEsol": 3.77, "RPBE": 3.17, "optB86b-vdW": 3.34}, "by Ni vacancies": {"r²SCAN": 2.97, "PBEsol": 3.21, "RPBE": 2.67, "optB86b-vdW": 2.87}}, "lowest of these routes": {"r²SCAN": "by Ni vacancies", "PBEsol": "by Ni vacancies", "RPBE": "by Ni vacancies", "optB86b-vdW": "by Ni vacancies"}}, "Si-rich": {"lowest of these sites": {"r²SCAN": "Ni site", "PBEsol": "Ni site", "RPBE": "Ni site", "optB86b-vdW": "Ni site"}, "each route's highest saddle over the guest on its lowest site, eV": {"as an interstitial": {"r²SCAN": 3.97, "PBEsol": 4.0, "RPBE": 3.36, "optB86b-vdW": 3.55}, "by Ni vacancies": {"r²SCAN": 2.07, "PBEsol": 2.03, "RPBE": 1.72, "optB86b-vdW": 1.88}}, "lowest of these routes": {"r²SCAN": "by Ni vacancies", "PBEsol": "by Ni vacancies", "RPBE": "by Ni vacancies", "optB86b-vdW": "by Ni vacancies"}}}, "notes_on_the_results": {"doubts": ["The route by Ni vacancies has doubts, which its own record lists."]}, "run_times": ["r²SCAN relaxation of the perfect supercell, in our DFT code (108 atoms): 38 s on 16 vCPUs (AMD EPYC).", "r²SCAN single points at the full cutoff, on the fine mesh with a search for lower electronic states, and on the coarse mesh, in our DFT code, 8 runs (108 to 109 atoms): 47 to 87 s each on one H100.", "single points in PBEsol, RPBE, optB86b-vdW, in our DFT code, 4 runs (108 to 109 atoms): 23 to 68 s each on one H100.", "relaxations of a reference crystal or molecule in each functional, in our DFT code, 8 runs (1 to 8 atoms): 6 to 20 s each on 8 vCPUs (AMD EPYC).", "a search for single sites' forms with the learned potential PET-MAD-S 1.6, which only proposes structures, 2 runs (108 atoms): 84 to 96 s each on 4 vCPUs (AMD EPYC).", "r²SCAN relaxations of one site, in our DFT code, 2 runs (108 atoms): 50 to 69 s each on 8 vCPUs (AMD EPYC 9755).", "a search for forms and paths with the learned potential PET-MAD-S 1.6, which only proposes structures (109 atoms): 969 s on 8 vCPUs (Intel Xeon).", "a stretch of the search for the lowest path, which is many r²SCAN relaxations and elastic bands, in our DFT code (109 atoms): 285 s on one H100."]}